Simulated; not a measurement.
{"formula": "Ca3AuN", "space_group": "Pm-3m", "property": "shifts of the vibrations at Γ with pressure", "method": {"name": "harmonic modes at Γ, from force constants by perturbation theory in r²SCAN, in cells with 2% less and more volume, with the shape and atoms relaxed", "program": "The DFT code, with our own scripts for the modes and their slopes", "known_error": "In our only test on a metal, Sb, the slope was nearly twice the measured one, while in 14 insulators without moments, half of 62 measured slopes, all under 10 cm⁻¹ per GPa, were met within 0.4."}, "notes": ["A Grüneisen parameter is −d ln ν/d ln V, and a slope is that times the frequency over the bulk modulus, both at zero pressure and 0 K.", "In our tests, two codes' Grüneisen parameters differed by up to 0.15 for lines above 170 cm⁻¹, and mostly by up to 0.4 for those from 90 to 150, and none under 90 was compared. For a line near 90 cm⁻¹ that pressure softens fast, they were −5.9 and −4.4.", "In our tests on 20 non-magnetic metals in r²SCAN, 1.5 times the k-points along each axis changed the highest line's Grüneisen parameter by 3% or less in 18, and by 10 and 14% in the other two.", "The k-points can move a metal's low modes far: in our tests a denser mesh raised one by half in one metal, and made a large imaginary one real in another.", "The values leave out spin–orbit coupling."], "caution": "Some of these results are doubtful; see the notes after them.", "values": {"highest_mode_slope_cm-1_per_GPa": 11.3, "highest_mode_gruneisen_parameter": 2.04, "least_gruneisen_parameter_of_modes_from_50_cm-1": 0.2, "modes": [{"frequency_cm-1": 70, "symmetry": "T1u", "allowed_in": "infrared", "gruneisen_parameter": 3.5, "slope_cm-1_per_GPa": 4.1, "kinetic_energy_and_motion": "Ca 56%, Au 40%"}, {"frequency_cm-1": 125, "symmetry": "T2u", "allowed_in": "neither Raman nor infrared", "gruneisen_parameter": 0.2, "slope_cm-1_per_GPa": 0.4, "kinetic_energy_and_motion": "Ca 100%"}, {"frequency_cm-1": 259, "symmetry": "T1u", "allowed_in": "infrared", "gruneisen_parameter": 0.55, "slope_cm-1_per_GPa": 2.4, "kinetic_energy_and_motion": "Ca 92%"}, {"frequency_cm-1": 331, "symmetry": "T1u", "allowed_in": "infrared", "gruneisen_parameter": 2.04, "slope_cm-1_per_GPa": 11.3, "kinetic_energy_and_motion": "N 84%, Ca 16%; stretches Ca–N"}], "bulk_modulus_GPa": 59}, "structure": {"cell": {"a": 4.804}, "sites": [["Ca", "3c", 0, 0.5, 0.5], ["Au", "1a", 0, 0, 0], ["N", "1b", 0.5, 0.5, 0.5]], "relaxed_in": "r²SCAN", "starting_structure": "a measured one from the Crystallography Open Database"}, "ground_state": {"method": "r²SCAN", "program": "dft", "energy_above_hull_meV_per_atom": 34, "magnetic_order": "none"}, "notes_on_the_results": {"notes": ["If it's really a metal, free electrons largely hide the infrared lines.", "Its harmonic spectrum, by frozen waves, has a mode of 35i cm⁻¹ at R, so the crystal may distort at 0 K, and all of this is for the undistorted structure.", "The remaining notes are on the crystal's structure and ground state.", "Spin–orbit coupling takes the ground state's density of states at the Fermi level from 0.49 to 0.38 per eV per atom."]}, "run_times": {"this_property": ["r²SCAN relaxation in a fixed cell, 3 runs (5 atoms, 864 k-points, 1 step): 10 s each on 4 vCPUs (Intel Xeon), summing to 30 s.", "r²SCAN DFPT Γ-point phonons with their ground state, 2 runs (5 atoms, 864 k-points): 84 to 87 s each on 16 vCPUs (AMD EPYC).", "r²SCAN DFPT Γ-point phonons with their ground state (5 atoms, 864 k-points): 5.6 min on 4 vCPUs (Intel Xeon 6975P-C).", "Together these used 70 vCPU-minutes."]}}